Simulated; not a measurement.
{"formula": "Y2MnCo3", "space_group": "P6_3/mmc", "property": "electric field gradients and quadrupole couplings", "method": {"name": "r²SCAN", "program": "dft", "known_error": "In our tests on 74 crystals, none a known magnet or with a U, 83 quadrupole couplings lay typically 10% from the measured ones, but small ones can be far off, and in four salts with nearly degenerate d orbitals Fe's Mössbauer splittings were mostly 1.6 to 3 times too large."}, "notes": ["The gradients are for atoms at rest. Vzz is the tensor's principal value of largest size. A coupling is the size of eQVzz/h, for the isotope's tabulated quadrupole moment Q (Stone, IAEA, INDC(NDS)-0833, 2021).", "The gradients are those of the magnetic state, whose order, uneven filling of the orbitals or slight distortion can give a site a gradient or an asymmetry that the structure's symmetry forbids. Where it makes a site's atoms differ, the largest is given. An NQR line leaves out the hyperfine field of that order, which would split it.", "The remaining notes are on the crystal's structure and ground state.", "r²SCAN puts the magnetic metals Cr, Fe and Co too low in energy beside many of their compounds, so one that has been made can seem unstable, most of all where that element is among its competing phases.", "r²SCAN can give a metal moments that are too large, or that the real one lacks, and can choose the wrong order."], "caution": "Some of these results are doubtful; see the notes after them.", "values": {"sites": {"Y": {"Vzz_1e21_V_per_m2": 0.19, "asymmetry": 0.0}, "Mn": {"Vzz_1e21_V_per_m2": -6.32, "asymmetry": 0.0, "isotope": "55Mn", "quadrupole_coupling_size_MHz": 50.4, "highest_NQR_line_MHz": 15.1}, "Co": {"Vzz_1e21_V_per_m2": 1.04, "asymmetry": 0.72, "Vzz_axis": "at right angles to c", "isotope": "59Co", "quadrupole_coupling_size_MHz": 10.5, "highest_NQR_line_MHz": 2.13}}}, "structure": {"cell": {"a": 5.13, "c": 8.647}, "sites": [["Y", "4f", "1/3", "2/3", 0.0665], ["Mn", "2a", 0, 0, 0], ["Co", "6h", 0.8327, 0.6654, 0.25]], "relaxed_in": "r²SCAN", "starting_structure": "a calculated one from the Alexandria database"}, "ground_state": {"method": "r²SCAN", "program": "dft", "energy_above_hull_meV_per_atom": 74, "magnetic_order": "ferromagnetic"}, "notes_on_the_results": {"notes": ["By Löwdin's projections, Co's d orbitals hold 7.76 electrons, and dxy + dx²−y² − (dxz + dyz)/2 − dz² is −0.07, with z along the axis of Vzz. These counts move charge from anions to cations, so they compare only between sites with like neighbours, and to about 0.03 electron. A positive imbalance makes Vzz more positive, but uneven p orbitals, which aren't counted, often outweigh it.", "At Y and Mn, a coarser mesh of k-points may change the gradient by up to a quarter, or by 0.04 × 10²¹ V/m² where it is small."]}, "run_times": {"this_property": ["r²SCAN single point with electric field gradients, 2 runs (12 atoms, spin-polarised): 42 s (600 k-points) and 53 s (1,176 k-points) on 16 vCPUs (Intel Xeon).", "r²SCAN single point (12 atoms, 600 k-points, spin-polarised): 40 s on 16 vCPUs (Intel Xeon).", "Together these used 36 vCPU-minutes."]}}